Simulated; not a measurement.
{"formula": "SrBi(BO3)2", "space_group": "C2/c", "property": "electric field gradients and quadrupole couplings", "method": {"name": "r²SCAN", "program": "dft", "known_error": "In our tests on 74 crystals, 83 quadrupole couplings of various elements lay typically 10% from the measured ones, and within 25% four times in five, though small ones can be far off."}, "notes": ["The gradients are for atoms at rest. Vzz is the tensor's principal value of largest size. A coupling is the size of eQVzz/h, for the isotope's tabulated quadrupole moment Q (Stone, IAEA, INDC(NDS)-0833, 2021, and for Bi arXiv:2503.19488). A site's number counts its element's sites in the structure's order. The gradients are calculated with harder PAW data than usual, which can change the gradients at elements other than Bi by about a tenth.", "Spin–orbit coupling is left out, which can move the gradients at and beside Bi. In our tests it moved some heavy elements' by next to nothing, and Bi's in Bi₂Se₃ by over half."], "caution": "Some of these results are doubtful; see the notes after them.", "values": {"sites": {"Sr": {"Vzz_1e21_V_per_m2": -2.99, "asymmetry": 0.5, "isotope": "87Sr", "quadrupole_coupling_size_MHz": 22.0, "highest_NQR_line_MHz": 3.6}, "Bi": {"Vzz_1e21_V_per_m2": 3.93, "asymmetry": 0.92, "Vzz_axis": "at 61° to its shortest bond (to O)", "isotope": "209Bi", "quadrupole_coupling_size_MHz": 40.1, "highest_NQR_line_MHz": 6.21}, "B": {"Vzz_1e21_V_per_m2": 3.08, "asymmetry": 0.19, "isotope": "11B", "quadrupole_coupling_size_MHz": 3.03, "highest_NQR_line_MHz": 1.52}, "O1": {"Vzz_1e21_V_per_m2": -8.02, "asymmetry": 0.84, "isotope": "17O", "quadrupole_coupling_size_MHz": 4.97, "highest_NQR_line_MHz": 1.35}, "O2": {"Vzz_1e21_V_per_m2": 6.17, "asymmetry": 0.49, "isotope": "17O", "quadrupole_coupling_size_MHz": 3.82, "highest_NQR_line_MHz": 1.1}, "O3": {"Vzz_1e21_V_per_m2": 7.35, "asymmetry": 0.6, "isotope": "17O", "quadrupole_coupling_size_MHz": 4.55, "highest_NQR_line_MHz": 1.29}}}, "structure": {"cell": {"a": 8.777, "b": 9.703, "c": 6.547, "beta": 107.91}, "sites": [["Sr", "4e", 0, 0.1153, 0.25], ["Bi", "4e", 0, 0.6731, 0.25], ["B", "8f", 0.2266, 0.4055, 0.2261], ["O", "8f", 0.1112, 0.3187, 0.1081], ["O", "8f", 0.1213, 0.14, 0.6591], ["O", "8f", 0.2111, 0.4545, 0.7452]], "relaxed_in": "r²SCAN", "starting_structure": "a calculated one from the Alexandria database"}, "ground_state": {"method": "r²SCAN", "program": "dft", "energy_above_hull_meV_per_atom": 63, "magnetic_order": "none"}, "notes_on_the_results": {"notes": ["By Löwdin's projections, Bi's p orbital along the axis of Vzz holds 0.48 electrons, and the two across it 0.50 each on average. These counts move charge from anions to cations, so they compare only between sites with like neighbours, and to about 0.03 electron. In our tests an imbalance of under 0.2 electron followed the gradient poorly.", "At Sr, B, O1, O2 and O3, a coarser mesh of k-points may change the gradient by up to a quarter, or by 0.04 × 10²¹ V/m² where it is small.", "Where the asymmetry is near 1, Vzz's sign and axis say little.", "The remaining notes are on the crystal's structure and ground state.", "By the formula's charges, its Bi has a partly filled s shell, so in the real crystal those ions may split into two valences and open a gap. In our tests BaBiO₃, SrBiO₃ and BiO₂ were metals with one Bi site, but had gaps in lower forms with two."]}, "run_times": {"this_property": ["r²SCAN single point with electric field gradients, 2 runs (20 atoms, 800 eV cutoff): 45 s (360 k-points) and 78 s (768 k-points) on 16 vCPUs (AMD EPYC).", "r²SCAN single point (20 atoms, 360 k-points): 28 s on 16 vCPUs (AMD EPYC).", "Together these used 40 vCPU-minutes."]}}